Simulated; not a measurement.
{"formula": "V2O3(SeO3)2", "space_group": "P2_1/c", "property": "point defect", "of": {"defect": "interstitial H"}, "method": {"name": "HSE06 supercell at one k-point, with the atoms held where r²SCAN+rVV10 left them after a search in PBEsol, and corrected for its size", "program": "VASP 6.6.1, with our DFT code for the band gap and the permittivities, and pydefect 0.10.1 for the correction"}, "notes": ["Charges from +1 to −1 were calculated, in a supercell of 104 atoms whose images lie 9.9 Å apart. There, at one mean-value k-point, away from Γ, VASP relaxed eleven defect structures with PBEsol, and then, with r²SCAN+rVV10, the best at each charge that the defect held. A relaxation stops, often at its first step in the second functional, once it is predicted to gain under 4 meV more in the first or 8 meV in the second, and that gain is counted. One that runs out of steps may have up to 50 meV left. The size correction (after Kumagai and Oba) uses a static permittivity of 5 to 26 by axis.", "Only its likeliest places were calculated, so a lower one may have been missed. Only the nearest neighbours are listed, so longer bonds may be left out.", "In such a compound of V, HSE06's gap may be too wide as well as too narrow, and the levels' depths err with it.", "The remaining notes are on the crystal's structure and ground state.", "In our tests on thirteen oxides of pentavalent V, the gap in r²SCAN was from 13% narrower than the measured one to 30% wider, and more often wider."], "caution": "Some of these results are doubtful; see the notes after them.", "structure": {"cell": {"a": 7.046, "b": 7.008, "c": 13.91, "beta": 101.2}, "sites": [["V", "4e", 0.0385, 0.1688, 0.4253], ["V", "4e", 0.388, 0.1286, 0.6313], ["Se", "4e", 0.0435, 0.72, 0.3581], ["Se", "4e", 0.4016, 0.6787, 0.6266], ["O", "4e", 0.0643, 0.537, 0.8412], ["O", "4e", 0.0918, 0.6967, 0.4829], ["O", "4e", 0.1708, 0.1707, 0.8932], ["O", "4e", 0.1864, 0.0618, 0.5305], ["O", "4e", 0.2023, 0.7355, 0.1656], ["O", "4e", 0.2025, 0.1924, 0.1654], ["O", "4e", 0.4672, 0.0974, 0.766], ["O", "4e", 0.4717, 0.7281, 0.4073], ["O", "4e", 0.4924, 0.1029, 0.3867]], "relaxed_in": "r²SCAN+rVV10", "starting_structure": "a calculated one from the Materials Project"}, "values": {"host_band_gap_eV": 3.3, "stable_charges": [1, 0], "further_charges_may_be_stable": true, "transition_levels": [{"charges": "+1/0", "above_valence_band_eV": 2.05, "below_conduction_band_eV": 1.25}]}, "ground_state": {"method": "r²SCAN+rVV10", "program": "our DFT code", "energy_above_hull_meV_per_atom": 0, "magnetic_order": "none"}, "notes_on_the_results": {"notes": ["VASP then ran HSE06 on three of the defect's structures and on the perfect cell, with the atoms held. Those are the states that were stable in r²SCAN or might become so, and the hybrid hasn't tested any other charge. The valence-band top is the perfect cell's highest level, moved by r²SCAN's step from its k-point to the true top, and the gap of 3.3 eV is HSE06's by our DFT code.", "As the Fermi level rises through the gap, the defect's charge goes from +1 to 0. (+1/0) lies 2.05 eV above the valence-band top and 1.25 eV below the conduction-band bottom. No negative state was found to be stable in the gap (but no starting structure put a second electron into the first one's distortion).", "Counting from the valence-band top, the study from r²SCAN+rVV10's energies, in the same gap, has (+1/0) at 2.40 eV. That study's energy at a charge of 0 isn't plain r²SCAN's, whose self-interaction tends to spread a carrier. The trapped electron's energy is taken from its orbital, as calculated in the same structure without that carrier.", "At a charge of +1, it has 1 O at 0.98 Å. At a charge of 0, with one unpaired electron and 78% of the atoms' spin on one V, it has 1 O at 0.98 Å.", "At a charge of 0, HSE06 leaves a force of 1.1 eV/Å, net of any in the perfect cell, on an atom, so that state might gain up to some tenths of an eV by relaxing. With self-interaction taken out, the study in r²SCAN traps an electron 0.90 eV from the conduction-band bottom, at a charge of 0. Methods can differ by half an eV or more on such a carrier, even on one structure.", "The remaining notes are on the crystal's structure and ground state.", "Learned potentials relaxed some other structures of this formula and put them higher, and DFT didn't calculate them, so one may still be lower."], "on_the_method": {"known_error": "This sort of defect wasn't checked systematically, but donors' levels deeper than 0.1 eV were 0.3 eV from measured ones on average, and anion vacancies' 0.5 eV."}}, "run_times": {"this_property": ["Our DFT code, r²SCAN single point, 2 runs (52 atoms): 10 s (18 k-points) and 24 s (72 k-points) on 16 vCPUs (AMD EPYC).", "Our DFT code, r²SCAN single point with band energies, 3 runs (52 atoms): from 13 s (18 k-points, bands at 5 k-points) to 37 s (18 k-points, bands at 66 k-points) on 16 vCPUs (AMD EPYC), summing to 64 s.", "Our DFT code, HSE06 single point (52 atoms, 18 k-points): 4.8 min on 32 vCPUs (AMD EPYC).", "Our DFT code, r²SCAN DFPT Γ-point phonons, permittivity and Born charges with their ground state (52 atoms, 24 k-points, further k-points of its own for the field's response): 5.8 min on 16 vCPUs (AMD EPYC).", "pydefect, finite-size charge corrections, 16 runs: 2 to 4 s each on 4 vCPUs (AMD EPYC), summing to 49 s.", "Its runs, timed or not, include those on the perfect crystal, and the semilocal search for the defect's structures."]}}